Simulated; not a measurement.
{"material": "amorphous Hf₀.₈Be₀.₂O₁.₁N₀.₄₇ on Si", "family": "amorphous insulators on silicon, germanium and other cubic channels", "design": {"channel": "Si", "host": "Hf", "guest": "Be", "share": 0.2, "nitrogen": 0.3}, "what": "one periodic stack of amorphous Hf₀.₈Be₀.₂O₁.₁N₀.₄₇ and Si(001), with two interfaces", "formula": "Be9Hf37N26O60Si88", "method": "A stack is periodic, with two abrupt interfaces on Si(001), and has no native oxide, interlayer, hydrogen or fixed charge. The insulator has just enough extra anions to take the electrons of the faces' cut bonds. The insulator was melted and quenched between the faces by the learned potential PET-MAD, with every mass set to 25 u, under restraints that keep the channel whole, its back bonds free of anions, the anions apart and the film unpolarised. Then r²SCAN relaxed it for up to about eight steps at one k-point, with the channel's inner planes held, and lined up the two sides by the potentials at their atoms. The insulator's edges are medians over 6 cells of the glass alone, which PET-MAD quenched and r²SCAN relaxed. They are from PBE0 with 1/ε∞ of exact exchange, in one snapshot of PET-MAD's zero-point and 300 K vibrations. The channel's edges are HSE06's at r²SCAN's lattice, with the valence edge raised as spin–orbit coupling raises r²SCAN's. The code is our DFT code, but for the channel's lattice and spin–orbit shift and the glass's ε∞, which are VASP's.", "check_against_measurements": {"summary": "This method failed its check, against internal photoemission from one group on 12 channels and photoemission from seven groups on silicon. Between channels, a change in the insulator's conduction edge over the channel's valence edge was 0.68 eV off (root mean square), where 0.5 was allowed and predicting no change gives 0.70. A change of insulator was 0.69 eV off for electrons, against 0.64, and 0.87 for holes, against 0.92. Without silica, both were about twice as far off as predicting no change. Against internal photoemission, the conduction edges of insulators other than silica lay 0.5 eV too low on silicon, on average, and 0.5 eV too high on germanium. Barriers for holes were 0.7 eV too high on average, and Al₂O₃'s and HfO₂'s on silicon 0.9 to 2.3 eV too high. Nine of the alloy channels weren't compared, SiGe among them. The channel's gap, which the barrier for electrons subtracts, is unchecked, as are the density, the permittivity and the bonds.", "properties": {}}, "caveats": ["The potential feels no long-range field, and it sets where the ions near the interface end up, and so the interface's dipole. Melting eight pairs again in r²SCAN moved their mean barriers by up to 0.7 eV, and the standard errors leave that out.", "A stack has a gap if r²SCAN gives it over 0.3 eV at its one k-point. The others are averaged in, and the mean is unsound if they are the majority.", "By our own rule, a cell is partly crystallised if its cations' strongest Bragg peak is over half a perfect crystal's. Glassy ones have 0.15 to 0.4 of it, and some lie between.", "The hybrid's gaps of these glasses can miss those of real films by about 2 eV either way. Silica's is 9.9 eV against a measured 8.9 (Afanas'ev and Stesmans, 2000)."], "against_photoemission": "This very pair wasn't compared. In the check's HfO₂ on Si, the insulator's conduction edge over the channel's valence edge is 0.65 eV below the median of 3 series of measurements (whose values span 0.1 eV), and the barrier for holes is 1.12 eV above the median of 6 series of measurements (whose values span 0.6 eV). In the check's Hf₀.₉Si₀.₁O₂ on Si, the insulator's conduction edge over the channel's valence edge is 0.25 eV below one group's measured value, and the barrier for holes is 0.63 eV above one group's measured value. Nitrogen moves the valence edge, and this design may miss by another amount.", "this_stack": {"electron_barrier_ev": 0.657, "hole_barrier_ev": 2.521, "r2scan_gap_at_one_k_point_ev": 1.181}, "mean_of_all_stacks": {"electron_barrier_ev": 1.17, "hole_barrier_ev": 2.009, "percent_with_a_gap": 80.0}, "partly_crystallised": false, "strongest_bragg_peak_of_the_cations": 0.221, "mean_atom_of_the_channel_faces": {"bonds_to_insulator_anions": 2.0, "bonds_to_insulator_cations": 0.0, "bonds_along_the_face": 0.0, "share_with_under_four_bonds": 0.0}, "largest_force_left_ev_angstrom": 0.147, "quench_ps": 13.8, "structure_from_learned_potential": {"lattice_angstrom": [[10.88, 0.0, 0.0], [0.0, 10.88, 0.0], [0.0, 0.0, 28.642]], "sites_fractional": [["Si", 0.998, 0.0105, 0.4646], ["Si", 0.2094, 0.2, 0.4692], ["Si", 0.0367, 0.5218, 0.4786], ["Si", 0.2178, 0.7478, 0.4804], ["Si", 0.5259, 0.0306, 0.4725], ["Si", 0.7345, 0.2379, 0.4716], ["Si", 0.4989, 0.4925, 0.4925], ["Si", 0.7934, 0.7989, 0.4738], ["Si", 0.1323, 0.3767, 0.4287], ["Si", 0.3686, 0.1141, 0.4226], ["Si", 0.1204, 0.8706, 0.4234], ["Si", 0.3843, 0.6376, 0.4397], ["Si", 0.6088, 0.3763, 0.4316], ["Si", 0.87, 0.1337, 0.4207], ["Si", 0.6326, 0.8815, 0.428], ["Si", 0.8796, 0.6261, 0.4337], ["Si", 0.0047, 0.2577, 0.379], ["Si", 0.2472, 0.991, 0.3767], ["Si", 0.9946, 0.7441, 0.3793], ["Si", 0.2623, 0.5073, 0.3846], ["Si", 0.4947, 0.2508, 0.38], ["Si", 0.75, 0.0015, 0.3772], ["Si", 0.5022, 0.7508, 0.3837], ["Si", 0.746, 0.5006, 0.3848], ["Si", 0.125, 0.125, 0.3324], ["Si", 0.375, 0.375, 0.3324], ["Si", 0.125, 0.625, 0.3324], ["Si", 0.375, 0.875, 0.3324], ["Si", 0.625, 0.125, 0.3324], ["Si", 0.875, 0.375, 0.3324], ["Si", 0.625, 0.625, 0.3324], ["Si", 0.875, 0.875, 0.3324], ["Si", 0.0, 0.0, 0.2849], ["Si", 0.25, 0.25, 0.2849], ["Si", 0.0, 0.5, 0.2849], ["Si", 0.25, 0.75, 0.2849], ["Si", 0.5, 0.0, 0.2849], ["Si", 0.75, 0.25, 0.2849], ["Si", 0.5, 0.5, 0.2849], ["Si", 0.75, 0.75, 0.2849], ["Si", 0.125, 0.375, 0.2374], ["Si", 0.375, 0.125, 0.2374], ["Si", 0.125, 0.875, 0.2374], ["Si", 0.375, 0.625, 0.2374], ["Si", 0.625, 0.375, 0.2374], ["Si", 0.875, 0.125, 0.2374], ["Si", 0.625, 0.875, 0.2374], ["Si", 0.875, 0.625, 0.2374], ["Si", 0.0, 0.25, 0.1899], ["Si", 0.25, 0.0, 0.1899], ["Si", 0.0, 0.75, 0.1899], ["Si", 0.25, 0.5, 0.1899], ["Si", 0.5, 0.25, 0.1899], ["Si", 0.75, 0.0, 0.1899], ["Si", 0.5, 0.75, 0.1899], ["Si", 0.75, 0.5, 0.1899], ["Si", 0.125, 0.125, 0.1424], ["Si", 0.375, 0.375, 0.1424], ["Si", 0.125, 0.625, 0.1424], ["Si", 0.375, 0.875, 0.1424], ["Si", 0.625, 0.125, 0.1424], ["Si", 0.875, 0.375, 0.1424], ["Si", 0.625, 0.625, 0.1424], ["Si", 0.875, 0.875, 0.1424], ["Si", 0.9974, 0.0059, 0.0908], ["Si", 0.2526, 0.2476, 0.0954], ["Si", 0.0042, 0.4968, 0.0932], ["Si", 0.2483, 0.7537, 0.0941], ["Si", 0.4979, 0.0029, 0.0914], ["Si", 0.7557, 0.2461, 0.0926], ["Si", 0.5, 0.5015, 0.0962], ["Si", 0.7437, 0.7518, 0.0955], ["Si", 0.141, 0.3747, 0.0458], ["Si", 0.3775, 0.1365, 0.0435], ["Si", 0.1301, 0.881, 0.045], ["Si", 0.375, 0.6259, 0.0491], ["Si", 0.6306, 0.3799, 0.0506], ["Si", 0.8737, 0.1313, 0.0362], ["Si", 0.6166, 0.8681, 0.0436], ["Si", 0.8724, 0.6274, 0.0506], ["Si", 0.0388, 0.2473, 0.9919], ["Si", 0.2366, 0.0256, 0.9957], ["Si", 0.9806, 0.7653, 0.0045], ["Si", 0.292, 0.4805, 0.9981], ["Si", 0.495, 0.2878, 0.999], ["Si", 0.7623, 0.9596, 0.9946], ["Si", 0.5047, 0.7214, 0.9949], ["Si", 0.734, 0.5204, 0.0018], ["N", 0.1473, 0.617, 0.5028], ["O", 0.7536, 0.0201, 0.8536], ["Hf", 0.4465, 0.5099, 0.6052], ["Hf", 0.3878, 0.1963, 0.7387], ["O", 0.077, 0.6413, 0.6868], ["O", 0.7761, 0.8489, 0.632], ["O", 0.2641, 0.1798, 0.7943], ["O", 0.5587, 0.8706, 0.6685], ["Hf", 0.6652, 0.1242, 0.9119], ["O", 0.0816, 0.6096, 0.6], ["O", 0.5928, 0.8722, 0.8305], ["O", 0.7408, 0.7681, 0.5283], ["Hf", 0.4514, 0.8192, 0.7865], ["O", 0.795, 0.2439, 0.8861], ["Hf", 0.4686, 0.5062, 0.7312], ["O", 0.1492, 0.3043, 0.5731], ["O", 0.7253, 0.9296, 0.7437], ["O", 0.0082, 0.6869, 0.9597], ["Hf", 0.0356, 0.9895, 0.6446], ["O", 0.0339, 0.041, 0.8735], ["O", 0.5221, 0.2303, 0.7872], ["O", 0.2115, 0.5263, 0.9532], ["O", 0.6315, 0.1315, 0.4877], ["N", 0.0452, 0.7348, 0.7869], ["O", 0.8758, 0.0954, 0.6687], ["Hf", 0.3151, 0.5813, 0.8133], ["N", 0.5015, 0.6309, 0.7859], ["Hf", 0.182, 0.7779, 0.5899], ["O", 0.6165, 0.6105, 0.9818], ["O", 0.9835, 0.8641, 0.6996], ["O", 0.8621, 0.2951, 0.6052], ["Hf", 0.1646, 0.474, 0.6918], ["O", 0.8827, 0.8724, 0.9893], ["N", 0.4359, 0.7152, 0.9402], ["N", 0.394, 0.4389, 0.5362], ["O", 0.0098, 0.5471, 0.8872], ["N", 0.8105, 0.3017, 0.5171], ["O", 0.3581, 0.5042, 0.8776], ["Hf", 0.2304, 0.2348, 0.6385], ["Hf", 0.1908, 0.106, 0.904], ["N", 0.084, 0.1216, 0.4968], ["Be", 0.1034, 0.0706, 0.7446], ["N", 0.7871, 0.5955, 0.6018], ["O", 0.6779, 0.1121, 0.6195], ["Be", 0.2912, 0.0304, 0.799], ["O", 0.6508, 0.6649, 0.8838], ["Hf", 0.8542, 0.519, 0.7459], ["N", 0.585, 0.4123, 0.8644], ["Hf", 0.8514, 0.9041, 0.5636], ["O", 0.0221, 0.2933, 0.8502], ["Hf", 0.7081, 0.9884, 0.6777], ["Hf", 0.09, 0.8842, 0.8339], ["O", 0.0129, 0.4389, 0.5278], ["Hf", 0.5107, 0.5379, 0.9211], ["O", 0.1692, 0.9564, 0.767], ["Be", 0.4251, 0.759, 0.5826], ["O", 0.8088, 0.4404, 0.8333], ["O", 0.463, 0.9882, 0.5213], ["Hf", 0.3792, 0.926, 0.6725], ["Hf", 0.1855, 0.4888, 0.5632], ["O", 0.3207, 0.6532, 0.5837], ["O", 0.3441, 0.803, 0.7239], ["Hf", 0.9357, 0.6835, 0.6372], ["N", 0.285, 0.4425, 0.632], ["Hf", 0.6561, 0.5678, 0.8238], ["Hf", 0.1258, 0.3162, 0.7911], ["Hf", 0.9659, 0.2545, 0.7047], ["O", 0.3922, 0.2203, 0.5927], ["Be", 0.9355, 0.6838, 0.8263], ["O", 0.9298, 0.9507, 0.8001], ["O", 0.5773, 0.2127, 0.9604], ["Hf", 0.6088, 0.058, 0.8036], ["Hf", 0.7496, 0.419, 0.573], ["N", 0.3761, 0.1136, 0.6717], ["Be", 0.6677, 0.6564, 0.5513], ["O", 0.6636, 0.4733, 0.7559], ["O", 0.3081, 0.1971, 0.5143], ["N", 0.8967, 0.9123, 0.4944], ["N", 0.0123, 0.1714, 0.7675], ["O", 0.9114, 0.7707, 0.8712], ["Hf", 0.7322, 0.8405, 0.8807], ["N", 0.2934, 0.9778, 0.9423], ["O", 0.7829, 0.4654, 0.9517], ["Hf", 0.8887, 0.411, 0.8993], ["O", 0.2789, 0.5724, 0.7375], ["O", 0.8252, 0.6565, 0.6978], ["Hf", 0.9789, 0.2456, 0.5461], ["N", 0.5519, 0.6918, 0.586], ["N", 0.2252, 0.8565, 0.5259], ["N", 0.4321, 0.0098, 0.7706], ["O", 0.1914, 0.8647, 0.6582], ["O", 0.2564, 0.9853, 0.8515], ["O", 0.1683, 0.4755, 0.8269], ["Hf", 0.2976, 0.0193, 0.548], ["Be", 0.7254, 0.3191, 0.8401], ["Hf", 0.1553, 0.7748, 0.7291], ["O", 0.5304, 0.1327, 0.8646], ["O", 0.1383, 0.7769, 0.8917], ["N", 0.701, 0.9527, 0.9385], ["O", 0.9126, 0.0756, 0.5819], ["Be", 0.8198, 0.1578, 0.6173], ["O", 0.0697, 0.3335, 0.6563], ["Be", 0.3719, 0.2918, 0.5459], ["O", 0.8092, 0.3548, 0.703], ["Hf", 0.6658, 0.2886, 0.7398], ["O", 0.3659, 0.8841, 0.6006], ["N", 0.1335, 0.1332, 0.9729], ["Hf", 0.3128, 0.824, 0.9016], ["Hf", 0.9077, 0.1329, 0.8286], ["N", 0.0209, 0.4238, 0.7428], ["O", 0.1729, 0.068, 0.6021], ["O", 0.6162, 0.129, 0.706], ["N", 0.9978, 0.8362, 0.5968], ["Hf", 0.1689, 0.4342, 0.8973], ["O", 0.2427, 0.3086, 0.7163], ["O", 0.5204, 0.5883, 0.671], ["Hf", 0.6502, 0.7008, 0.6435], ["N", 0.4239, 0.4128, 0.9715], ["O", 0.0245, 0.3327, 0.9417], ["O", 0.1155, 0.1076, 0.6902], ["Be", 0.0196, 0.6946, 0.9077], ["O", 0.3865, 0.4069, 0.7892], ["Hf", 0.873, 0.8199, 0.7563], ["Hf", 0.5303, 0.2171, 0.6426], ["N", 0.5015, 0.3337, 0.7], ["O", 0.2732, 0.2716, 0.8863], ["N", 0.3178, 0.7657, 0.8287], ["O", 0.591, 0.3771, 0.6052], ["N", 0.7485, 0.2089, 0.7963], ["N", 0.8109, 0.6642, 0.794], ["Hf", 0.4391, 0.3086, 0.8466], ["O", 0.631, 0.5308, 0.5231]]}, "structure_after_r2scan": {"lattice_angstrom": [[10.88, 0.0, 0.0], [0.0, 10.88, 0.0], [0.0, 0.0, 28.642]], "sites_fractional": [["Si", 0.9979, 0.0065, 0.4655], ["Si", 0.2076, 0.2, 0.4701], ["Si", 0.0334, 0.5193, 0.4791], ["Si", 0.2166, 0.743, 0.4803], ["Si", 0.522, 0.0301, 0.4727], ["Si", 0.7315, 0.234, 0.4722], ["Si", 0.4977, 0.4899, 0.4932], ["Si", 0.7905, 0.7973, 0.4744], ["Si", 0.1297, 0.3765, 0.4293], ["Si", 0.3663, 0.1153, 0.4228], ["Si", 0.1202, 0.8679, 0.4238], ["Si", 0.3849, 0.6362, 0.4407], ["Si", 0.6081, 0.3745, 0.4322], ["Si", 0.8699, 0.1316, 0.4219], ["Si", 0.6307, 0.8819, 0.4285], ["Si", 0.8775, 0.6257, 0.4342], ["Si", 0.0034, 0.2556, 0.3792], ["Si", 0.2465, 0.9899, 0.3769], ["Si", 0.9937, 0.7435, 0.3792], ["Si", 0.2611, 0.506, 0.3845], ["Si", 0.4946, 0.2502, 0.3799], ["Si", 0.7496, 0.0011, 0.3775], ["Si", 0.5019, 0.75, 0.3836], ["Si", 0.7451, 0.4997, 0.3846], ["Si", 0.125, 0.125, 0.3324], ["Si", 0.375, 0.375, 0.3324], ["Si", 0.125, 0.625, 0.3324], ["Si", 0.375, 0.875, 0.3324], ["Si", 0.625, 0.125, 0.3324], ["Si", 0.875, 0.375, 0.3324], ["Si", 0.625, 0.625, 0.3324], ["Si", 0.875, 0.875, 0.3324], ["Si", 0.0, 0.0, 0.2849], ["Si", 0.25, 0.25, 0.2849], ["Si", 0.0, 0.5, 0.2849], ["Si", 0.25, 0.75, 0.2849], ["Si", 0.5, 0.0, 0.2849], ["Si", 0.75, 0.25, 0.2849], ["Si", 0.5, 0.5, 0.2849], ["Si", 0.75, 0.75, 0.2849], ["Si", 0.125, 0.375, 0.2374], ["Si", 0.375, 0.125, 0.2374], ["Si", 0.125, 0.875, 0.2374], ["Si", 0.375, 0.625, 0.2374], ["Si", 0.625, 0.375, 0.2374], ["Si", 0.875, 0.125, 0.2374], ["Si", 0.625, 0.875, 0.2374], ["Si", 0.875, 0.625, 0.2374], ["Si", 0.0, 0.25, 0.1899], ["Si", 0.25, 0.0, 0.1899], ["Si", 0.0, 0.75, 0.1899], ["Si", 0.25, 0.5, 0.1899], ["Si", 0.5, 0.25, 0.1899], ["Si", 0.75, 0.0, 0.1899], ["Si", 0.5, 0.75, 0.1899], ["Si", 0.75, 0.5, 0.1899], ["Si", 0.125, 0.125, 0.1424], ["Si", 0.375, 0.375, 0.1424], ["Si", 0.125, 0.625, 0.1424], ["Si", 0.375, 0.875, 0.1424], ["Si", 0.625, 0.125, 0.1424], ["Si", 0.875, 0.375, 0.1424], ["Si", 0.625, 0.625, 0.1424], ["Si", 0.875, 0.875, 0.1424], ["Si", 0.9972, 0.0052, 0.091], ["Si", 0.2524, 0.2472, 0.0957], ["Si", 0.0041, 0.4966, 0.0938], ["Si", 0.248, 0.7536, 0.095], ["Si", 0.4979, 0.0028, 0.0921], ["Si", 0.7555, 0.2462, 0.0932], ["Si", 0.4997, 0.5019, 0.0969], ["Si", 0.7439, 0.7508, 0.096], ["Si", 0.1395, 0.3744, 0.0463], ["Si", 0.3766, 0.1349, 0.0438], ["Si", 0.1298, 0.8788, 0.0455], ["Si", 0.3738, 0.6261, 0.05], ["Si", 0.6295, 0.3792, 0.0517], ["Si", 0.8721, 0.1318, 0.0362], ["Si", 0.6167, 0.8685, 0.0446], ["Si", 0.8721, 0.6257, 0.0511], ["Si", 0.0382, 0.2445, 0.9935], ["Si", 0.2351, 0.0236, 0.9971], ["Si", 0.9798, 0.7638, 0.0055], ["Si", 0.2911, 0.4802, 0.9997], ["Si", 0.4937, 0.2873, 0.0008], ["Si", 0.7632, 0.958, 0.996], ["Si", 0.5048, 0.7207, 0.9965], ["Si", 0.7321, 0.5197, 0.0033], ["N", 0.1455, 0.6126, 0.5037], ["O", 0.7497, 0.018, 0.8556], ["Hf", 0.4457, 0.5075, 0.6055], ["Hf", 0.3817, 0.195, 0.7402], ["O", 0.0672, 0.6364, 0.6887], ["O", 0.7734, 0.8469, 0.6318], ["O", 0.2606, 0.1786, 0.7971], ["O", 0.5536, 0.8694, 0.6682], ["Hf", 0.6629, 0.1216, 0.9145], ["O", 0.0806, 0.6033, 0.6015], ["O", 0.5913, 0.8696, 0.8316], ["O", 0.7377, 0.7656, 0.5286], ["Hf", 0.4512, 0.8182, 0.7871], ["O", 0.7907, 0.2416, 0.8893], ["Hf", 0.464, 0.5048, 0.7316], ["O", 0.1483, 0.3017, 0.5739], ["O", 0.7226, 0.9221, 0.7422], ["O", 0.0036, 0.6858, 0.9602], ["Hf", 0.0332, 0.9858, 0.6453], ["O", 0.0276, 0.0383, 0.8751], ["O", 0.516, 0.2296, 0.7888], ["O", 0.2108, 0.5269, 0.9548], ["O", 0.627, 0.1303, 0.4897], ["N", 0.0451, 0.7335, 0.7881], ["O", 0.874, 0.0915, 0.669], ["Hf", 0.3106, 0.5805, 0.8142], ["N", 0.4968, 0.6272, 0.787], ["Hf", 0.1792, 0.7736, 0.5894], ["O", 0.6154, 0.6105, 0.9832], ["O", 0.9843, 0.8644, 0.7018], ["O", 0.8612, 0.291, 0.6058], ["Hf", 0.1599, 0.4712, 0.692], ["O", 0.8851, 0.8738, 0.9906], ["N", 0.4337, 0.7141, 0.9418], ["N", 0.3934, 0.4359, 0.5369], ["O", 0.0089, 0.5429, 0.8891], ["N", 0.8095, 0.2968, 0.5178], ["O", 0.3553, 0.5047, 0.8787], ["Hf", 0.2292, 0.2311, 0.6387], ["Hf", 0.1845, 0.1048, 0.905], ["N", 0.0877, 0.1142, 0.4989], ["Be", 0.0981, 0.066, 0.7455], ["N", 0.7824, 0.5939, 0.6006], ["O", 0.6758, 0.1118, 0.6201], ["Be", 0.2867, 0.0287, 0.8011], ["O", 0.6485, 0.664, 0.8843], ["Hf", 0.8481, 0.517, 0.7434], ["N", 0.5812, 0.4094, 0.8657], ["Hf", 0.8488, 0.9011, 0.5637], ["O", 0.0163, 0.2884, 0.8509], ["Hf", 0.7045, 0.9862, 0.6773], ["Hf", 0.0863, 0.8819, 0.8351], ["O", 0.0105, 0.4351, 0.5283], ["Hf", 0.5076, 0.5377, 0.9224], ["O", 0.1664, 0.9553, 0.7688], ["Be", 0.422, 0.7557, 0.5812], ["O", 0.8032, 0.4382, 0.837], ["O", 0.4552, 0.9847, 0.5208], ["Hf", 0.3734, 0.9231, 0.6709], ["Hf", 0.1853, 0.4856, 0.5628], ["O", 0.3181, 0.6489, 0.584], ["O", 0.3417, 0.804, 0.7242], ["Hf", 0.9318, 0.6777, 0.6357], ["N", 0.285, 0.4398, 0.6339], ["Hf", 0.6554, 0.5661, 0.8247], ["Hf", 0.1204, 0.3139, 0.7919], ["Hf", 0.9624, 0.251, 0.705], ["O", 0.3908, 0.2203, 0.594], ["Be", 0.9352, 0.6807, 0.8257], ["O", 0.9245, 0.948, 0.8012], ["O", 0.5753, 0.2104, 0.9625], ["Hf", 0.6019, 0.0593, 0.8074], ["Hf", 0.7481, 0.4144, 0.5728], ["N", 0.3747, 0.1112, 0.673], ["Be", 0.6692, 0.6509, 0.5531], ["O", 0.6599, 0.4711, 0.7571], ["O", 0.308, 0.1964, 0.5146], ["N", 0.8958, 0.9086, 0.495], ["N", 0.0076, 0.1677, 0.7681], ["O", 0.9102, 0.766, 0.8714], ["Hf", 0.7328, 0.8397, 0.8818], ["N", 0.2886, 0.9755, 0.9432], ["O", 0.7797, 0.4641, 0.9529], ["Hf", 0.8863, 0.4078, 0.9011], ["O", 0.2715, 0.5734, 0.7381], ["O", 0.8174, 0.6533, 0.696], ["Hf", 0.9782, 0.2426, 0.5462], ["N", 0.5484, 0.6871, 0.5864], ["N", 0.2199, 0.8515, 0.5258], ["N", 0.4283, 0.0096, 0.774], ["O", 0.1886, 0.8587, 0.6583], ["O", 0.2515, 0.9834, 0.8535], ["O", 0.1657, 0.4714, 0.8282], ["Hf", 0.2883, 0.0168, 0.5462], ["Be", 0.7178, 0.3191, 0.8442], ["Hf", 0.1527, 0.7696, 0.7297], ["O", 0.5263, 0.1329, 0.8675], ["O", 0.1372, 0.772, 0.8926], ["N", 0.7002, 0.9484, 0.9401], ["O", 0.9113, 0.0712, 0.5825], ["Be", 0.819, 0.1537, 0.6175], ["O", 0.0691, 0.3283, 0.6569], ["Be", 0.3729, 0.2887, 0.5466], ["O", 0.804, 0.3477, 0.7043], ["Hf", 0.6607, 0.2859, 0.7422], ["O", 0.3611, 0.8803, 0.5998], ["N", 0.1319, 0.1303, 0.9747], ["Hf", 0.3108, 0.823, 0.9027], ["Hf", 0.9033, 0.1315, 0.8295], ["N", 0.0148, 0.4201, 0.743], ["O", 0.1714, 0.0639, 0.6031], ["O", 0.618, 0.1282, 0.7069], ["N", 0.9954, 0.8319, 0.5979], ["Hf", 0.1673, 0.4337, 0.8995], ["O", 0.237, 0.3082, 0.7194], ["O", 0.5203, 0.5851, 0.672], ["Hf", 0.6458, 0.7012, 0.6439], ["N", 0.4225, 0.4123, 0.9731], ["O", 0.0246, 0.3297, 0.943], ["O", 0.1132, 0.1035, 0.6914], ["Be", 0.0177, 0.6912, 0.9083], ["O", 0.3821, 0.407, 0.7902], ["Hf", 0.8707, 0.8189, 0.7566], ["Hf", 0.5291, 0.2155, 0.6439], ["N", 0.4972, 0.3304, 0.7021], ["O", 0.2693, 0.2705, 0.8887], ["N", 0.3188, 0.7651, 0.8298], ["O", 0.5909, 0.3745, 0.6067], ["N", 0.7411, 0.2079, 0.7998], ["N", 0.8118, 0.6574, 0.7934], ["Hf", 0.433, 0.3078, 0.8478], ["O", 0.6294, 0.5246, 0.5247]]}, "definitions": "The barrier for holes is the channel's valence edge less the insulator's, and that for electrons is the insulator's conduction edge less the channel's. By our own rule, the glass's valence edge passes over one filled level for every 20 anions, which in oxides usually puts it 0.2 to 0.7 eV under the highest, and with nitrogen can put it further. Its conduction edge passes over up to as many empty levels that are spread over fewer than ten atoms.", "run_times": ["r²SCAN and HSE06 on the channel's crystal in our DFT code (8 atoms): 26 s on 16 vCPUs (Intel Xeon).", "melt, quench and vibrations of the glass with PET-MAD, 6 runs (108 atoms): 1,067 to 4,446 s each on 4 vCPUs (AMD EPYC, Intel Xeon).", "r²SCAN relaxation of the glass in our DFT code, 6 runs (108 atoms): 284 to 1,120 s each on 16 vCPUs (AMD EPYC, Intel Xeon).", "levels of the glass in our DFT code, once with HSE06 and twice with dielectric-dependent PBE0, 6 runs (108 atoms): 566 to 834 s each on 16 vCPUs (AMD EPYC, Intel Xeon).", "melt and quench of the insulator on the channel with PET-MAD, 10 runs (220 atoms): 476 to 1,952 s each on 16 vCPUs (AMD EPYC, Intel Xeon).", "r²SCAN relaxation of the stack in our DFT code, 10 runs (220 atoms): 134 to 892 s each on 16 vCPUs (AMD EPYC, Intel Xeon)."]}